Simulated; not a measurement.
{"formula": "HfCr3Ge2", "space_group": "P6_3/mmc", "property": "orbital make-up of the electronic states", "method": {"name": "r²SCAN, with Löwdin's projections of the states", "program": "our DFT code", "known_error": "In our tests on 61 crystals, our DFT code and VASP agreed within 0.05 eV on a centre and 1 point on a share nine times in ten, but another choice of orbitals often changes a share by 10 to 60% of itself, and typically moves a centre by 0.1 eV, or by 0.3 for an early metal's d and 0.7 for a metal's p."}, "notes": ["Our DFT code projects the states on free atoms' orbitals, made orthogonal by Löwdin's method, and our own script averages over energy, so counts and shares are approximate.", "A shell's centre is the mean energy of the middle 80% of its filled states, over all its element's atoms, and its marks are the means around their 10% and 90% points. Its count includes its share of the bonds, so a formally empty shell has one too.", "Energies are from the Fermi level, and states are counted down to −17 eV. A shell may have gaps between its marks, so its centre is a mean and needn't be a level. Weight in a distant band can pull a mark far out, and the centre too.", "Densities of states are of both spins, and are converged to about 5%, except beside narrow peaks and in dips. Those at the Fermi level are averaged over about 0.1 eV, so beside a steep edge they take in its tail.", "The rest of the states lies in shells that aren't named, such as most elements' outer s, or in no orbital, as between the atoms. Most metals' empty p shells aren't projected on, so their neighbours' counts and shares take in part of that weight.", "These states are calculated without spin–orbit coupling, which would split Hf 5d.", "The remaining notes are on the crystal's structure and ground state.", "r²SCAN puts the magnetic metals Cr, Fe and Co too low in energy beside many of their compounds, so one that has been made can seem unstable, most of all where that element is among its competing phases.", "r²SCAN can give a metal moments that are too large, or that the real one lacks, and can choose the wrong order.", "r²SCAN's large moments on Cr made several metals' volumes over 5% too large in our tests."], "values": {"filled_shells": {"Hf 5d": {"electrons_per_atom": 3.1, "centre_eV": -2.83, "lower_mark_eV": -7.5, "upper_mark_eV": -0.9}, "Cr 3d": {"electrons_per_atom": 5.1, "centre_eV": -2.5, "lower_mark_eV": -4.7, "upper_mark_eV": -1.0}, "Ge 4s": {"electrons_per_atom": 1.3, "centre_eV": -9.81, "lower_mark_eV": -11.1, "upper_mark_eV": -4.9}, "Ge 4p": {"electrons_per_atom": 3.1, "centre_eV": -4.02, "lower_mark_eV": -6.1, "upper_mark_eV": -1.6}}, "states_at_the_fermi_level_per_eV_per_atom": 0.41, "mean_states_per_eV_per_atom_in_ranges_from_the_fermi_level": {"−1.5 to 0 eV": 0.48, "−0.3 to 0 eV": 0.31, "0 to 0.3 eV": 0.56, "0 to 1.5 eV": 0.84}, "shares_at_the_fermi_level_percent": {"Cr 3d": 67, "Hf 5d": 14, "Ge 4p": 10, "Ge 4s": 3, "the rest": 5}, "states_at_the_fermi_level_per_eV_per_atom_of_its_element": {"Hf 5d": 0.35, "Cr 3d": 0.55, "Ge 4s": 0.037, "Ge 4p": 0.12}}, "structure": {"cell": {"a": 4.103, "c": 12.675}, "sites": [["Hf", "2b", 0, 0, 0.25], ["Cr", "2a", 0, 0, 0], ["Cr", "4f", "1/3", "2/3", 0.0718], ["Ge", "4f", "1/3", "2/3", 0.6314]], "relaxed_in": "r²SCAN", "starting_structure": "a guess, made by putting other elements into a known structure and scaling its cell"}, "ground_state": {"method": "r²SCAN", "program": "our DFT code", "energy_above_hull_meV_per_atom": 102, "magnetic_order": "ferrimagnetic"}, "notes_on_the_results": {"notes": ["Within 1.5 eV of the Fermi level the density of states, per eV and atom and averaged over about 0.1 eV, is highest (1.34) at +0.75 eV. It stays above half of that from +0.23 to +1.13 eV. Within 1.5 eV of the Fermi level it is lowest (0.29) at −0.60 eV."]}, "run_times": {"this_property": ["Our DFT code, r²SCAN single point with density of states (12 atoms, 300 k-points, 2,166-point k-mesh for the density of states, spin-polarised): 81 s on 16 vCPUs (Intel Xeon)."]}}